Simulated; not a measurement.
{"formula": "Sr2Fe2OS2F2", "space_group": "I4/mmm", "property": "lattice thermal conductivity", "of": {"temperature_K": 300}, "method": {"name": "the phonons' Boltzmann equation with three-phonon, four-phonon and isotope scattering but none by spins, and wave-like tunnelling between branches, on forces from r²SCAN", "program": "The DFT code, phono3py 4.13 and FourPhonon 1.3, with our own scripts for the force constants", "known_error": "In our test of r²SCAN near 300 K on 7 crystals with such strongly damped phonons, it was typically a factor of 1.4 from the measured value, and mostly too low. None of those was a metal or a magnet, or held hydrogen."}, "notes": ["The conductivity is a mean over directions, for the perfect lattice as it is at 0 K, whether or not that survives to this temperature.", "The force constants were fitted to the forces in 22 randomly displaced supercells, with Born charges found by perturbation theory with PBEsol+U, on the crystal as relaxed in that, with a U of 3.5 eV on Fe.", "The strongest bonds set the cubic forces' share, which says little of a loosely held atom.", "The carriers' medians are weighted by the heat that each mode carries, and that of the free path needn't be the product of the other two. These medians follow whichever modes still carry the heat, so more scattering can raise them.", "The carriers' speed along a direction is only its part that way, and the figures that name no direction are of the mean.", "Branches are counted from the lowest at each wavevector.", "The phonons' mesh has 1,014 wavevectors, and a listed mode's share of the heat is that of all its equivalent wavevectors together. The modes nearest Γ also stand for the longer waves that the mesh misses, so their shares, and those of the lowest frequencies, depend on the mesh. The four-phonon rates are sampled at random, so the lifetime and share of a mode that is scattered mostly that way can be far off.", "Tunnelling between branches is in the conductivity, and is left out of the shares of the heat and of the medians.", "The heat capacity and the diffusivity too are the vibrations' alone.", "Wavevectors q are in the reciprocal axes of the conventional cell.", "The remaining notes are on the crystal's structure and ground state.", "r²SCAN can choose the wrong magnetic order, or give one to a crystal that really has none."], "caution": "Some of these results are doubtful; see the notes after them.", "structure": {"cell": {"a": 4.013, "c": 18.081}, "sites": [["Sr", "4e", 0, 0, 0.1708], ["Fe", "4c", 0, 0.5, 0], ["O", "2a", 0, 0, 0], ["S", "4e", 0, 0, 0.4071], ["F", "4d", 0, 0.5, 0.25]], "relaxed_in": "r²SCAN", "starting_structure": "a measured one from the Crystallography Open Database"}, "values": {"conductivity_W_per_m_K": 2.8, "conductivity_by_axis_W_per_m_K": {"a": 3.4, "b": 3.4, "c": 1.6}, "isotopically_pure_conductivity_W_per_m_K": 2.8, "conductivity_in_100_nm_grains_W_per_m_K": 2.2, "conductivity_by_axis_within_one_100_nm_grain_W_per_m_K": {"a": 2.8, "b": 2.8, "c": 1.1}, "frequency_below_which_heat_is_carried_in_100_nm_grains_cm-1": {"50%": 83, "90%": 259}, "percent_of_heat_by_the_lowest_three_branches_in_100_nm_grains": 53, "lattice_thermal_diffusivity_mm2_per_s": 1.2, "isochoric_heat_capacity_MJ_per_m3_K": 2.32, "heat_carriers": {"median_free_path_nm": 10, "median_speed_km_per_s": 2.6, "median_lifetime_ps": 3.8, "percent_of_heat_capacity_that_carries_half_the_heat": 1.3}, "heat_carriers_along_the_best_direction": {"median_speed_km_per_s": 2.0, "median_lifetime_ps": 2.7, "percent_of_heat_capacity_that_carries_half_the_heat": 1.5}, "heat_carriers_along_the_worst_direction": {"median_speed_km_per_s": 2.4, "median_lifetime_ps": 13, "percent_of_heat_capacity_that_carries_half_the_heat": 0.1}, "frequency_below_which_heat_is_carried_cm-1": {"50%": 64, "90%": 245}, "percent_of_heat_by_frequency_cm-1": {"0 to 50": 42, "50 to 100": 24, "100 to 150": 12, "150 to 200": 7, "200 to 250": 5, "250 to 300": 6, "over 300": 4}, "percent_of_heat_by_branch": {"1": 20, "2": 19, "3": 23, "4": 2, "5": 2, "6": 2, "7 to 27": 32}, "modes_that_carry_the_most_heat": [{"branch": 3, "at": "q = (1/13, 0, 0)", "equivalent_wavevectors": 4, "frequency_cm-1": 38, "speed_km_per_s": 5.7, "lifetime_ps": 22, "percent_of_heat": 5.9}, {"branch": 3, "at": "q = (0, 0, 1/3)", "equivalent_wavevectors": 2, "frequency_cm-1": 27, "speed_km_per_s": 4.3, "lifetime_ps": 60, "percent_of_heat": 4.4}, {"branch": 3, "at": "q = (1/13, 0, 1/3)", "equivalent_wavevectors": 8, "frequency_cm-1": 47, "speed_km_per_s": 5.2, "lifetime_ps": 11, "percent_of_heat": 4.2}, {"branch": 2, "at": "q = (1/13, 0, 0)", "equivalent_wavevectors": 4, "frequency_cm-1": 22, "speed_km_per_s": 3.3, "lifetime_ps": 45, "percent_of_heat": 4.1}, {"branch": 1, "at": "q = (1/13, 0, 1/3)", "equivalent_wavevectors": 8, "frequency_cm-1": 24, "speed_km_per_s": 2.6, "lifetime_ps": 38, "percent_of_heat": 3.6}, {"branch": 2, "at": "q = (1/13, 0, 1/3)", "equivalent_wavevectors": 8, "frequency_cm-1": 28, "speed_km_per_s": 3.0, "lifetime_ps": 13, "percent_of_heat": 1.7}, {"branch": 1, "at": "q = (1/13, 0, 0)", "equivalent_wavevectors": 4, "frequency_cm-1": 19, "speed_km_per_s": 3.0, "lifetime_ps": 22, "percent_of_heat": 1.7}, {"branch": 1, "at": "q = (1/13, 1/13, 1/3)", "equivalent_wavevectors": 8, "frequency_cm-1": 30, "speed_km_per_s": 2.6, "lifetime_ps": 17, "percent_of_heat": 1.6}], "heat_capacity_weighted_anharmonic_linewidth_percent_of_frequency": 4.7, "cubic_forces_at_classical_thermal_displacements_percent_of_harmonic": 20, "four_phonon_percent_of_heat_carrying_phonons_scattering": 18, "tunnelling_percent_of_conductivity": 10}, "ground_state": {"method": "r²SCAN", "program": "dft", "energy_above_hull_meV_per_atom": 23, "magnetic_order": "antiferromagnetic"}, "notes_on_the_results": {"notes": ["The forces are those of the antiferromagnetic state that was calculated, at 0 K. Its spins then have less symmetry than the crystal, so the fit averages the force constants over their domains, and misses the harmonic forces by 6.2%. Heat that the spins carry is left out, and so is their scattering of phonons. That scattering would lower the lattice's part, above all where the spins are disordered. In our test at 300 K, MnF₂, MnO and MnTe, and NiO and Fe₂O₃ with a U, came out at 0.7 to 1.4 times their measured conductivities, but Cr₂O₃ at 3.4 times.", "The conductivity would be 26% higher without four-phonon scattering, and 1% lower in the relaxation-time approximation.", "Our own correction for the longest sound waves, which phono3py's mesh samples poorly, gives 11% of the conductivity.", "The grains' walls are taken to scatter every phonon. The conductivity in grains includes 0.29 W/(m K) of tunnelling, which was calculated again with the walls' scattering added to the modes' widths. The values by axis within one grain include tunnelling.", "Tunnelling isn't calculated again for the mean values without four-phonon scattering and with one isotope of each element, but is held at 0.28 W/(m K).", "By the fitted force constants, the lowest optical mode at Γ is 79 cm⁻¹, moving the atoms mostly perpendicular to c, with 56% of its kinetic energy on Fe and 33% on Sr; and the lowest mode of the waves that double the cell, at the zone-boundary point q = (0, 0, 1), is 49 cm⁻¹, moving the atoms mostly perpendicular to c, with 71% of its kinetic energy on Fe and 16% on S. A mode can be low because its atoms are heavy, so these shares needn't show which atom is held most loosely.", "At 300 K its phonons are strongly damped. Heat then also shifts their frequencies, which is left out, and can change the value by a third or more.", "A separate calculation of its harmonic spectrum, by frozen waves, found no imaginary mode at its own wavevectors.", "The remaining notes are on the crystal's structure and ground state.", "Without a U, the gap in r²SCAN of a compound with moments on an open d shell can be several times too narrow."]}, "run_times": {"this_property": ["Drawing of randomly displaced supercells: 2 s on 4 vCPUs (AMD EPYC).", "r²SCAN single point, 26 runs (spin-polarised): from 47 s (108 atoms, 4 k-points) to 6.1 min (180 atoms, 2×2×2 k-mesh) on 16 vCPUs (AMD EPYC), summing to 61 min.", "PBEsol+U single point, 2 runs (36 atoms, 18 k-points, spin-polarised): 24 to 36 s each on 4 vCPUs (AMD EPYC).", "PBEsol+U single point (36 atoms, 75 k-points, spin-polarised): 23 s on 16 vCPUs (AMD EPYC).", "PBEsol+U search for the lowest filling of the orbitals (36 atoms, 9 k-points, spin-polarised, light settings): 88 s on 4 vCPUs (AMD EPYC).", "PBEsol+U relaxation (36 atoms, 18 k-points, spin-polarised, 6 steps): 19 s on 16 vCPUs (AMD EPYC).", "PBEsol+U single point with band energies, 3 runs (36 atoms, 75 k-points, spin-polarised): from 26 s (bands at 10 k-points) to 56 s (bands at 60 k-points) on 16 vCPUs (AMD EPYC), summing to 2.1 min.", "PBEsol+U DFPT permittivity and Born charges with their ground state (36 atoms, 32 k-points, further k-points of its own for the field's response, spin-polarised): 3.0 min on 16 vCPUs (AMD EPYC).", "phono3py and FourPhonon, phonon Boltzmann transport with three-phonon scattering and randomly sampled four-phonon processes, after a fit of force constants to given forces (9 atoms, 1,014 three-phonon q-points): 3.8 min on 16 vCPUs (AMD EPYC).", "Together these used 19 vCPU-hours."]}}